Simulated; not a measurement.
{"formula": "Rb2CaVF6", "space_group": "Fm-3m", "property": "electric field gradients and quadrupole couplings", "method": {"name": "r²SCAN+U (U = 1 eV on V)", "program": "dft", "known_error": "In our tests on 74 crystals, none a known magnet or with a U, 83 quadrupole couplings lay typically 10% from the measured ones, but small ones can be far off, and in four salts with nearly degenerate d orbitals Fe's Mössbauer splittings were mostly 1.6 to 3 times too large."}, "notes": ["The gradients are for atoms at rest. Vzz is the tensor's principal value of largest size.", "The gradients are those of the magnetic state, whose order, uneven filling of the orbitals or slight distortion can give a site a gradient or an asymmetry that the structure's symmetry forbids. Where it makes a site's atoms differ, the largest is given.", "The remaining notes are on the crystal's structure and ground state.", "In our tests on five chlorides and bromides, the gap in r²SCAN with a U was up to 1.5 eV too narrow. We have tested no fluoride, whose gap may be several eV too narrow.", "r²SCAN+U can choose the wrong magnetic order, or give one to a crystal that really has none."], "caution": "The crystal's structure or ground state is in some doubt; see the notes after the results.", "structure": {"cell": {"a": 8.62}, "sites": [["Rb", "8c", 0.25, 0.25, 0.25], ["Ca", "4a", 0, 0, 0], ["V", "4b", 0.5, 0.5, 0.5], ["F", "24e", 0.2581, 0, 0]], "relaxed_in": "r²SCAN+U (U = 1 eV on V)", "starting_structure": "a calculated one from the Alexandria database"}, "values": {"sites": {"Rb": {"Vzz_1e21_V_per_m2": 0.0}, "Ca": {"Vzz_1e21_V_per_m2": 0.0}, "V": {"Vzz_1e21_V_per_m2": 0.0}, "F": {"Vzz_1e21_V_per_m2": 3.92, "asymmetry": 0.0, "Vzz_axis": "along ⟨100⟩ (along its bonds to Ca and V)"}}}, "ground_state": {"method": "r²SCAN+U", "program": "dft", "energy_above_hull_meV_per_atom": 0, "magnetic_order": "antiferromagnetic", "kind_of_order_is_decided_in_this_method": false}, "notes_on_the_results": {"notes": ["Among the atoms of F, Vzz lies along 3 different directions.", "By Löwdin's projections, F's p orbital along the axis of Vzz holds 1.86 electrons, and the two across it 1.93 each on average. These counts move charge from anions to cations, so they compare only between sites with like neighbours, and to about 0.03 electron. In our tests an imbalance of under 0.2 electron followed the gradient poorly.", "The remaining notes are on the crystal's structure and ground state.", "The magnetic order is undecided, since the lowest states are too close to rank with confidence.", "The gap depends on the order: in r²SCAN+U and on the same k-points, another state, with a net moment of 3.0 μB per formula unit, has a gap that is 0.09 eV narrower."]}, "run_times": {"this_property": ["r²SCAN+U single point with electric field gradients (20 atoms, 108 k-points, spin-polarised): 42 s on 4 vCPUs (AMD EPYC).", "r²SCAN+U single point (20 atoms, 108 k-points, spin-polarised): 42 s on 4 vCPUs (AMD EPYC).", "Together these used 5.6 vCPU-minutes."]}}